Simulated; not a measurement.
{"formula": "MgPd5Cu2", "space_group": "I4/mmm", "property": "optical response and colour of a metal", "method": {"name": "r²SCAN", "program": "dft", "known_error": "In our tests on 21 metals, its reflectance near 633 nm missed the measured one by 4 percentage points in the median, but by 19 to 28 in copper, TiN and AuAl₂, and in an earlier test by 38 in VN."}, "notes": ["The spectrum is that of independent particles, without local fields or spin–orbit coupling. The free electrons' damping isn't calculated, but taken as 0.1 eV. The transitions between bands are smeared by 0.1 eV, and their lifetimes, which would smooth peaks and dips, are left out.", "A reflectance is a flat surface's at normal incidence, and the colour is that of its mirror reflection in daylight. They and ε are means over polarisations. The film is free-standing and has that mean ε, and the sunlight is AM1.5G. The sphere is far smaller than the wavelength, and a value for a range is a mean over photon energy.", "r²SCAN puts the filled d bands of Cu too high, so any transitions from them begin too low, in a true metal by some tenths of an eV.", "The lowest plasmon is taken as the first energy at which ε₁ rises through zero with an ε₂ under 2, or under 5 if that zero is sharp."], "values": {"unscreened_plasma_energy_of_free_electrons_eV": 5.9, "least_unscreened_plasma_energy_over_polarisations_eV": 5.39, "polarisation_of_plasmon_and_onset": "across c", "lowest_plasmon_eV": null, "interband_onset_eV": null, "reflectance_percent": {"450 nm": 54, "550 nm": 60, "633 nm": 64, "650 nm": 65}, "permittivity_at_633_nm": {"ε1": -9.3, "ε2": 15}, "interband_ε2": {"0.5 eV": 53, "0.75 eV": 33, "1 eV": 28, "1.25 eV": 24, "1.5 eV": 21, "2 eV": 14, "3 eV": 10, "5 eV": 5.8}, "plasmonic_quality_−ε1/ε2_at_633_nm": 0.62, "colour_CIELAB": {"L*": 82, "a*": 1, "b*": 5, "C*": 5}, "sunlight_absorbed_by_an_opaque_piece_percent": 32, "daylight_through_a_10_nm_film_percent": 29, "width_of_hyperbolic_range_eV": 0.0, "absorption_of_a_small_sphere_in_water_um2_per_um3": {"400 to 700 nm": 21, "700 to 1350 nm": 4.5}, "mean_interband_ε2_from_800_to_2500_nm": 29}, "structure": {"cell": {"a": 5.603, "c": 7.236}, "sites": [["Mg", "2a", 0, 0, 0], ["Pd", "2b", 0, 0, 0.5], ["Pd", "8f", 0.25, 0.25, 0.25], ["Cu", "4c", 0, 0.5, 0]], "relaxed_in": "r²SCAN", "starting_structure": "a calculated one from the Alexandria database"}, "ground_state": {"method": "r²SCAN", "program": "dft", "energy_above_hull_meV_per_atom": 35, "magnetic_order": "none"}, "notes_on_the_results": {"notes": ["The free electrons' plasma energy is 5.90 eV (6.1 across c and 5.4 along c). The plasmon is given for light polarised across c, where the crystal conducts best. That polarisation's ε₁ first rises through zero at 7.62 eV, but with an ε₂ of 2.4 that is too damped to count as a plasmon. With such a loss a zero counts only if its width is under a fifth of its energy, and this one's width is 4.34 eV. That polarisation has no plasmon up to 24 eV.", "For light polarised across c, the ε₂ of the transitions between bands is already over 1 at 0.3 eV, the lowest energy that is looked at, so no onset is given.", "The absorption of a small sphere of it in water has no strong, clear peak between 0.5 and 5 eV, but rises to 86 μm² per μm³ by 5 eV. The sphere's plasmon needs ε₁ near −3.5 and a small ε₂.", "From 7.53 eV to 7.61 eV, ε₁ is negative for one polarisation and positive for another. But to count as hyperbolic it has to be larger in size than ε₂ in both, and no such range is 0.05 eV wide. Within that stretch it comes nearest at 7.57 eV, where ε is −0.05 + 2.4i across c and 0.05 + 2.3i along c."]}, "run_times": {"this_property": ["r²SCAN single point with independent-particle optics (8 atoms, 8×8×8 k-mesh, 132 bands, k·p interpolation between the k-points): 92 s on 4 vCPUs (AMD EPYC)."]}}